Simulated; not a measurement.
{"conductor": "NiSi (MnP type)", "space_group": "Pnma (62)", "shape": "a free-standing (100) film with both faces ending in Si that, as cut, lies 0.87 Å above the next layer, of Ni", "atoms_in_the_bare_cut's_repeat": "Ni10Si10", "cover_on_the_upper_face": "Cl", "nominal_thickness_nm_at_r²SCAN's_lattice": 1.28, "series": ["The (100) films of NiSi (MnP type) with both faces ending in Si that, as cut, lies 0.87 Å above the next layer, of Ni, with Cl on the upper face", "Covers on the 1.28 nm (100) film of NiSi (MnP type) with both faces ending in Si that, as cut, lies 0.87 Å above the next layer, of Ni"], "about": "The ballistic conductance counts the channels that are open along the current, with the atoms at rest. It's the most that this perfect periodic structure could pass, with ideal contacts, and isn't a resistivity: a real line conducts far less once it's longer than a mean free path, and roughness can scatter its surface's states most.", "method": "Plane-wave PAW DFT in VASP, in r²SCAN, PBEsol and RPBE, at 450 eV, with the datasets Si, Cl and Ni, about 13 Å of vacuum and no dipole correction. The structure is r²SCAN's, and in PBEsol and RPBE it's scaled evenly to that method's own bulk volume, without being relaxed again. The self-consistent run, which gives the work function, has a Gaussian smearing of 0.06 eV, and k-points that span 60 Å or more. In its fixed potential we took the bands and their slopes at 126 k-points in r²SCAN. Our own script then continued each level linearly across its cell of that mesh, found the chemical potential at 300 K, and averaged the number of open channels over the electrons' energies. The bulk's values are calculated likewise, along the same direction. The nominal thickness is that of a layer that holds the conductor's atoms at the bulk's mean volume for an atom. The adsorption energy is over the bare film and half of a molecule of Cl2, at 0 K and with no zero-point energy, so a negative one binds. 1 fΩ m² is 10⁻¹⁵ Ω m², and one quantum is 77.5 µS.", "structure_found_by": "It's a flat cut through the crystal. It keeps r²SCAN's bulk lattice along its plane, in the shortest repeat. PBEsol relaxed all its atoms, both as cut and from a shaken start with no symmetry. The shaken one ended no lower, to within 7 meV, so r²SCAN then relaxed the other. Longer repeats and other packings weren't searched, so it needn't be the lowest form, and a real film might reconstruct or break up. One Cl atom in each repeat was then set on the upper face at 6 places in turn, and the whole film was shaken and relaxed in PBEsol. Those ended up to 0.55 eV apart, and r²SCAN relaxed the lowest, in any symmetry that it nearly had and that cost it no energy. Other coverages, other orders and starts beneath the face weren't tried. The cover has one atom in each repeat of the bare film, or 5.4 per nm². It's perfectly ordered, so it changes the bands but scatters nothing. Its atoms lie 3.3 Å apart, in rows that are 5.6 Å apart and run at 0° to [010] and 90° to [001]. r²SCAN's relaxation has 0.1 eV of smearing, and k-points that span 40 Å or more. With those it also tried a start with parallel moments and one with mixed signs. No moment of 0.1 μB stayed that lowers the cell by 3 meV, so the final runs start with no spin.", "tests": "Our sums gave free electrons' exact conductance within 1% in one, two and three dimensions, but they can miscount at a node or a small gap, usually upwards, unless the mesh there is very fine. Several metals' bulk conductances are within about 1% of those that a second code, our DFT code, gave by another method, and CoSi's and CuAl2's within 3%. A finer mesh moved most tested bulks' by at most about 1%. In seven films, of Cu, Ru, Mo, NiAl, MoP, CoSi and NbAs, a cutoff of 600 eV, 5 Å more vacuum, denser k-points or a finer mesh for the bands moved r²SCAN's conductance by at most 1.1%, its excess energy by 0.4% and its work function by 0.03 eV (0.7%). ", "lab_check": "The conductance hasn't been checked against measurements. The work functions missed our check, on 24 clean faces of ten elements, in films of 1.5 nm or more, against Derry, Kern and Worth's recommended values (as arXiv:1902.07811 quotes them). On average r²SCAN's were 0.28 eV (5.9%) off, PBEsol's 0.20 eV (4.2%) and RPBE's 0.41 eV (8.7%), mostly too low, where our mark was 5%. Their changes between faces were 38 to 43% off, against a mark of 35%, though about 89% had the right sign.", "results": {"r²SCAN": {"ballistic_conductance_along": {"[010]": {"in_quanta_of_2e2_over_h_per_nm_of_width": 7.98, "per_area_of_the_cross_section_per_fOhm_m2": 0.484, "the_bulk's_per_fOhm_m2": 0.566, "over_the_bulk's": 0.854, "over_the_bare_film's": 0.937, "quanta_with_the_chemical_potential_shifted_by_eV": {"-0.2": 8.82, "-0.1": 8.43, "+0.1": 8.4, "+0.2": 8.38}, "conductivity_over_the_bulk's_if_all_states_had_one_lifetime": 0.556}, "[001]": {"in_quanta_of_2e2_over_h_per_nm_of_width": 4.35, "per_area_of_the_cross_section_per_fOhm_m2": 0.264, "the_bulk's_per_fOhm_m2": 0.502, "over_the_bulk's": 0.525, "over_the_bare_film's": 0.69, "quanta_with_the_chemical_potential_shifted_by_eV": {"-0.2": 5.57, "-0.1": 5.02, "+0.1": 5.39, "+0.2": 6.4}, "conductivity_over_the_bulk's_if_all_states_had_one_lifetime": 0.272}}, "density_of_states_at_the_chemical_potential_per_eV_and_atom_of_the_conductor": 0.376, "the_bulk's_density_of_states": 0.248, "mean_of_the_two_faces'_work_functions_eV": 4.72, "adsorption_energy_eV_per_atom": -2.34}, "PBEsol": {"lengths_scaled_by": 0.9976, "ballistic_conductance_along": {"[010]": {"in_quanta_of_2e2_over_h_per_nm_of_width": 8.04, "per_area_of_the_cross_section_per_fOhm_m2": 0.488, "the_bulk's_per_fOhm_m2": 0.577, "over_the_bulk's": 0.846, "over_the_bare_film's": 0.919, "quanta_with_the_chemical_potential_shifted_by_eV": {"-0.2": 8.96, "-0.1": 8.58, "+0.1": 8.48, "+0.2": 8.37}, "conductivity_over_the_bulk's_if_all_states_had_one_lifetime": 0.54}, "[001]": {"in_quanta_of_2e2_over_h_per_nm_of_width": 4.6, "per_area_of_the_cross_section_per_fOhm_m2": 0.279, "the_bulk's_per_fOhm_m2": 0.511, "over_the_bulk's": 0.546, "over_the_bare_film's": 0.723, "quanta_with_the_chemical_potential_shifted_by_eV": {"-0.2": 5.64, "-0.1": 5.27, "+0.1": 5.53, "+0.2": 6.45}, "conductivity_over_the_bulk's_if_all_states_had_one_lifetime": 0.279}}, "density_of_states_at_the_chemical_potential_per_eV_and_atom_of_the_conductor": 0.402, "the_bulk's_density_of_states": 0.258, "mean_of_the_two_faces'_work_functions_eV": 4.7, "adsorption_energy_eV_per_atom": -2.23}, "RPBE": {"lengths_scaled_by": 1.0158, "ballistic_conductance_along": {"[010]": {"in_quanta_of_2e2_over_h_per_nm_of_width": 7.75, "per_area_of_the_cross_section_per_fOhm_m2": 0.462, "the_bulk's_per_fOhm_m2": 0.563, "over_the_bulk's": 0.821, "over_the_bare_film's": 0.895, "quanta_with_the_chemical_potential_shifted_by_eV": {"-0.2": 8.82, "-0.1": 8.57, "+0.1": 8.34, "+0.2": 7.9}, "conductivity_over_the_bulk's_if_all_states_had_one_lifetime": 0.503}, "[001]": {"in_quanta_of_2e2_over_h_per_nm_of_width": 4.52, "per_area_of_the_cross_section_per_fOhm_m2": 0.27, "the_bulk's_per_fOhm_m2": 0.49, "over_the_bulk's": 0.55, "over_the_bare_film's": 0.737, "quanta_with_the_chemical_potential_shifted_by_eV": {"-0.2": 5.4, "-0.1": 5.02, "+0.1": 5.48, "+0.2": 6.22}, "conductivity_over_the_bulk's_if_all_states_had_one_lifetime": 0.274}}, "density_of_states_at_the_chemical_potential_per_eV_and_atom_of_the_conductor": 0.423, "the_bulk's_density_of_states": 0.276, "mean_of_the_two_faces'_work_functions_eV": 4.63, "adsorption_energy_eV_per_atom": -1.85}}, "agreement_on_the_conductance_per_area": {"[010]": {"range_across_methods_as_percent_of_their_mean": 5, "it_is": "below the bulk's in every method"}, "[001]": {"range_across_methods_as_percent_of_their_mean": 6, "it_is": "below the bulk's in every method"}}, "inside_the_film": {"about": "In r²SCAN. The shares of the conductance along [010] weigh each state by its projections on the atoms' spheres, which favour d orbitals.", "layers": 20, "spacings_of_the_top_layers_in_the_bulk_and_here_A": [[0.876, 0.77], [0.08, 0.103], [0.876, 0.811]], "the_cover": {"atoms_per_nm2": 5.4, "height_over_the_conductor's_highest_atom_A": 1.5, "bonds_within_1.25_times_its_shortest_A": {"Si": [2.13], "Ni": [2.4]}, "percent_of_the_conductance": 1.2}, "percent_of_the_conductance_by_layer_from_the_top": [["Si", 1.6], ["Ni", 11.3], ["Ni", 6.8], ["Si", 2.1], ["Si", 1.7], ["Ni", 7.5], ["Ni", 6.9], ["Si", 1.5], ["Si", 1.6], ["Ni", 6.5], ["Ni", 7.0], ["Si", 1.5], ["Si", 1.5], ["Ni", 6.9], ["Ni", 7.2], ["Si", 2.1], ["Si", 1.7], ["Ni", 8.9], ["Ni", 11.4], ["Si", 3.0]]}, "structure_in_r²SCAN": {"repeat_A": [[3.3378, 0.0, 0.0], [0.0, 5.5713, 0.0]], "currents'_directions": {"[010]": [1.0, 0.0, 0.0], "[001]": [0.0, 1.0, 0.0]}, "atoms_A": [["Si", 2.579, 5.184, 7.619], ["Ni", 2.579, 1.775, 8.422], ["Ni", 0.91, 3.905, 8.487], ["Si", 0.91, 0.595, 9.266], ["Si", 2.579, 3.334, 10.04], ["Ni", 2.579, 1.147, 10.968], ["Ni", 0.91, 4.638, 11.009], ["Si", 0.91, 2.436, 11.874], ["Si", 2.579, 5.203, 12.626], ["Ni", 2.579, 1.838, 13.499], ["Ni", 0.91, 3.931, 13.581], ["Si", 0.91, 0.557, 14.447], ["Si", 2.579, 3.342, 15.189], ["Ni", 2.579, 1.133, 16.061], ["Ni", 0.91, 4.625, 16.139], ["Si", 0.91, 2.443, 17.014], ["Si", 2.579, 5.165, 17.777], ["Ni", 2.579, 1.804, 18.588], ["Ni", 0.91, 3.941, 18.691], ["Si", 0.91, 0.669, 19.461], ["Cl", 0.91, -0.852, 20.958]]}, "run_times": ["r²SCAN relaxation of a bulk crystal, in VASP, 2 runs (8 atoms): 88 to 351 s each on 16 vCPUs (AMD EPYC).", "r²SCAN bands of a bulk crystal, in VASP (8 atoms): 718 s on 32 vCPUs (AMD EPYC).", "PBEsol relaxation of a bulk crystal, in VASP, which ended unfinished (8 atoms): 273 s on 16 vCPUs (AMD EPYC).", "PBEsol relaxation of a bulk crystal, in VASP (8 atoms): 122 s on 16 vCPUs (AMD EPYC).", "PBEsol bands of a bulk crystal, in VASP (8 atoms): 364 s on 32 vCPUs (AMD EPYC).", "RPBE relaxation of a bulk crystal, in VASP, which ended unfinished (8 atoms): 314 s on 16 vCPUs (AMD EPYC).", "RPBE relaxation of a bulk crystal, in VASP (8 atoms): 87 s on 16 vCPUs (AMD EPYC).", "RPBE bands of a bulk crystal, in VASP (8 atoms): 421 s on 32 vCPUs (AMD EPYC).", "PBEsol relaxation of a film, in VASP, 9 runs (20 to 21 atoms): 172 to 2,835 s each on 16 vCPUs (AMD EPYC, Intel Xeon).", "r²SCAN relaxation of a film, in VASP, 2 runs (20 to 21 atoms): 1,278 to 1,809 s each on 16 vCPUs (Intel Xeon).", "r²SCAN single point of a film, in VASP, 5 runs (20 to 21 atoms): 683 to 3,881 s each on 16 vCPUs (AMD EPYC, Intel Xeon).", "r²SCAN bands of a film, in VASP, 2 runs (20 to 21 atoms): 2,084 to 2,119 s each on 16 vCPUs (AMD EPYC).", "r²SCAN single point of a bulk crystal, in VASP (8 atoms): 217 s on 16 vCPUs (Intel Xeon).", "PBEsol bands of a film, in VASP, 2 runs (20 to 21 atoms): 1,221 to 1,310 s each on 16 vCPUs (AMD EPYC, Intel Xeon).", "PBEsol single point of a bulk crystal, in VASP (8 atoms): 86 s on 16 vCPUs (Intel Xeon).", "RPBE bands of a film, in VASP, 2 runs (20 to 21 atoms): 861 to 1,388 s each on 16 vCPUs (AMD EPYC, Intel Xeon).", "RPBE single point of a bulk crystal, in VASP (8 atoms): 93 s on 16 vCPUs (Intel Xeon).", "PBEsol relaxation of a film, in VASP, which ended unfinished, 5 runs (21 atoms): 2,342 to 4,638 s each on 16 vCPUs (AMD EPYC, Intel Xeon).", "r²SCAN relaxation of a molecule, in VASP, 2 runs (2 atoms): 20 to 36 s each on 16 vCPUs (Intel Xeon).", "r²SCAN single point of a molecule, in VASP (2 atoms): 18 s on 16 vCPUs (AMD EPYC).", "PBEsol single point of a film, in VASP (20 atoms): 367 s on 16 vCPUs (Intel Xeon).", "PBEsol relaxation of a molecule, in VASP, 2 runs (2 atoms): 10 to 11 s each on 16 vCPUs (Intel Xeon).", "PBEsol single point of a molecule, in VASP (2 atoms): 6 s on 16 vCPUs (Intel Xeon).", "RPBE single point of a film, in VASP (20 atoms): 527 s on 16 vCPUs (AMD EPYC).", "RPBE relaxation of a molecule, in VASP, 2 runs (2 atoms): 8 to 14 s each on 16 vCPUs (AMD EPYC).", "RPBE single point of a molecule, in VASP (2 atoms): 9 s on 16 vCPUs (AMD EPYC)."]}